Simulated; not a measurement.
{"formula": "C11H12N6O3", "space_group": "Cc", "property": "effective masses", "method": {"name": "r²SCAN+rVV10 without spin–orbit coupling or phonons, as the bare bands' conductivity masses, averaged over each edge's carriers at 300 K", "program": "The DFT code and BoltzTraP2 26.3.1"}, "notes": ["A carrier's mass is the harmonic mean over directions.", "The distance to the next band is the least at one k-point, among the states within 0.1 eV of the edge.", "Values are capped at 50 mₑ. A heavier mass is only rough, and the interpolation's noise can make it far too light.", "Coordinates of k are in the reciprocal axes of the conventional cell.", "The remaining notes are on the crystal's structure and ground state.", "In a crystal of molecules, the gap in r²SCAN+rVV10 was typically 35 to 45% narrower than by G₀W₀ in our tests."], "structure": {"cell": {"a": 11.201, "b": 12.982, "c": 8.484, "beta": 109.35}, "sites": [["C", "4a", 0, 0.0004, 0], ["C", "4a", 0.0121, 0.3589, 0.7974], ["C", "4a", 0.0188, 0.4655, 0.7843], ["C", "4a", 0.1763, 0.0381, 0.7569], ["C", "4a", 0.3009, 0.4479, 0.7256], ["C", "4a", 0.3177, 0.4491, 0.2746], ["C", "4a", 0.3482, 0.0438, 0.0272], ["C", "4a", 0.3881, 0.3768, 0.8179], ["C", "4a", 0.4186, 0.4213, 0.4135], ["C", "4a", 0.4228, 0.1931, 0.1697], ["C", "4a", 0.4366, 0.016, 0.6477], ["H", "4a", 0.0738, 0.3174, 0.9043], ["H", "4a", 0.0867, 0.4897, 0.3802], ["H", "4a", 0.1087, 0.1664, 0.6281], ["H", "4a", 0.1106, 0.1051, 0.1692], ["H", "4a", 0.2291, 0.18, 0.8349], ["H", "4a", 0.2228, 0.422, 0.6191], ["H", "4a", 0.2611, 0.0859, 0.3984], ["H", "4a", 0.2514, 0.3908, 0.2055], ["H", "4a", 0.3818, 0.296, 0.7828], ["H", "4a", 0.4145, 0.2762, 0.1716], ["H", "4a", 0.4397, 0.0991, 0.6358], ["H", "4a", 0.4325, 0.3425, 0.4581], ["O", "4a", 0.0925, 0.316, 0.4258], ["O", "4a", 0.1008, 0.2374, 0.2039], ["O", "4a", 0.2518, 0.2166, 0.442], ["N", "4a", 0.1001, 0.0271, 0.1432], ["N", "4a", 0.1479, 0.2573, 0.3583], ["N", "4a", 0.1691, 0.1386, 0.7382], ["N", "4a", 0.2607, 0.0064, 0.3923], ["N", "4a", 0.3419, 0.1461, 0.0371], ["N", "4a", 0.4864, 0.4021, 0.9527]], "relaxed_in": "r²SCAN+rVV10", "starting_structure": "a measured one from the Crystallography Open Database"}, "values": {"electron_mass_mₑ": 7.1, "electron_masses_by_direction_mₑ": {"at 5° from c": 3.9, "along b": 11, "at 5° from the normal to the bc plane": 14}, "electron_density_of_states_mass_mₑ": 6.6, "effective_density_of_conduction_states_at_300_K_per_cm3": 4.3e+20, "conduction_bottom_at": "zone-boundary point k = (0, 1, 0)", "distance_to_the_next_conduction_band_eV": 0.02, "hole_mass_mₑ": 4.9, "hole_masses_by_direction_mₑ": {"at 12° from the normal to the ab plane": 2.2, "at 12° from a": 7.0, "along b": "over 50"}, "hole_density_of_states_mass_mₑ": 7.7, "effective_density_of_valence_states_at_300_K_per_cm3": 5.4e+20, "valence_top_at": "zone-boundary point k = (0.5, 0.5, 0)", "distance_to_the_next_valence_band_eV": 0.07}, "ground_state": {"method": "r²SCAN+rVV10", "program": "dft", "energy_above_hull_meV_per_atom": 293, "magnetic_order": "none"}, "notes_on_the_results": {"notes": ["Holes, whose edge lies at the zone-boundary point k = (0.5, 0.5, 0): 2.17 mₑ at 12° from the normal to the ab plane, 6.96 at 12° from a and 150 along b, with a harmonic mean of 4.90. Their density-of-states mass, with all bands and valleys, is 7.74 mₑ. At the edge's own wavevector, the next band lies 0.26 eV lower. Among the states within 0.1 eV of the edge, that vertical distance falls to about 0.07 eV.", "The remaining notes are on the crystal's structure and ground state.", "Its volume ends 6% smaller than in the measured structure from which it began. The calculation leaves out thermal and zero-point expansion."], "on_the_method": {"known_error": "We have no test on crystals of molecules or on bands as narrow as its electrons' and holes', whose masses depend strongly on the functional, and whose real carriers often hop as small polarons."}}, "run_times": {"this_property": ["r²SCAN+rVV10 single point with band energies, 6 runs (64 atoms, 18 k-points): from 11 s (bands at 1 k-point) to 2.1 min (bands at 320 k-points) on 16 vCPUs, summing to 7.3 min.", "BoltzTraP2, band interpolation and Boltzmann transport (64 atoms, 10 bands, 325 irreducible k-points): 4 s on 4 vCPUs (AMD EPYC).", "Together these used 2.0 vCPU-hours."]}}